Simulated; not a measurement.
{"formula": "ScTaAg", "space_group": "P4/nmm", "property": "orbital make-up of the electronic states", "method": {"name": "r²SCAN, with Löwdin's projections of the states", "program": "our DFT code", "known_error": "In our tests on 61 crystals, our DFT code and VASP agreed within 0.05 eV on a centre and 1 point on a share nine times in ten, but another choice of orbitals often changes a share by 10 to 60% of itself, and typically moves a centre by 0.1 eV, or by 0.3 for an early metal's d and 0.7 for a metal's p."}, "notes": ["Our DFT code projects the states on free atoms' orbitals, made orthogonal by Löwdin's method, and our own script averages over energy, so counts and shares are approximate.", "A shell's centre is the mean energy of the middle 80% of its filled states, over all its element's atoms, and its marks are the means around their 10% and 90% points. Its count includes its share of the bonds, so a formally empty shell has one too.", "Energies are from the Fermi level, and states are counted down to −12 eV, or −17 for Sc 3d and Ta 5d. A shell may have gaps between its marks, so its centre is a mean and needn't be a level. Weight in a distant band can pull a mark far out, and the centre too.", "Densities of states are of both spins, and are converged to about 5%, except beside narrow peaks and in dips. Those at the Fermi level are averaged over about 0.1 eV, so beside a steep edge they take in its tail.", "The rest of the states lies in shells that aren't named, such as most elements' outer s, or in no orbital, as between the atoms. Most metals' empty p shells aren't projected on, so their neighbours' counts and shares take in part of that weight.", "The d shell of Sc is wide enough to take in part of the neighbours' states, so its weight in the filled states and at the Fermi level can be too high.", "These states are calculated without spin–orbit coupling, which would split Ta 5d."], "structure": {"origin_choice": 2, "cell": {"a": 3.521, "c": 9.356}, "sites": [["Sc", "2c", 0.25, 0.25, 0.2419], ["Ta", "2c", 0.25, 0.25, 0.5632], ["Ag", "2c", 0.25, 0.25, 0.9174]], "relaxed_in": "r²SCAN", "starting_structure": "a calculated one from the Alexandria database"}, "values": {"filled_shells": {"Sc 3d": {"electrons_per_atom": 1.9, "centre_eV": -1.65, "lower_mark_eV": -4.7, "upper_mark_eV": -0.2}, "Ta 5d": {"electrons_per_atom": 4.1, "centre_eV": -1.8, "lower_mark_eV": -3.4, "upper_mark_eV": -0.6}, "Ag 4d": {"electrons_per_atom": 9.8, "centre_eV": -5.13, "lower_mark_eV": -5.9, "upper_mark_eV": -4.2}}, "states_at_the_fermi_level_per_eV_per_atom": 0.59, "mean_states_per_eV_per_atom_in_ranges_from_the_fermi_level": {"−1.5 to 0 eV": 0.83, "−0.3 to 0 eV": 0.82, "0 to 0.3 eV": 0.67, "0 to 1.5 eV": 0.68}, "shares_at_the_fermi_level_percent": {"Sc 3d": 39, "Ta 5d": 35, "Ag 4d": 1, "the rest": 25}, "states_at_the_fermi_level_per_eV_per_atom_of_its_element": {"Sc 3d": 0.69, "Ta 5d": 0.63, "Ag 4d": 0.025}}, "ground_state": {"method": "r²SCAN", "program": "our DFT code", "energy_above_hull_meV_per_atom": 94, "magnetic_order": "none"}, "notes_on_the_results": {"notes": ["Within 1.5 eV of the Fermi level the density of states, per eV and atom and averaged over about 0.1 eV, is highest (1.36) at −1.25 eV. It stays above half of that from −1.68 to −0.98 eV, which reaches beyond those 1.5 eV. Within 1.5 eV of the Fermi level it is lowest (0.43) at −0.55 eV."]}, "run_times": {"this_property": ["Our DFT code, r²SCAN single point with density of states (6 atoms, 400 k-points, 2,527-point k-mesh for the density of states): 37 s on 4 vCPUs (Intel Xeon)."]}}